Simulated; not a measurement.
{"what": "the Si 2p and O 1s XPS lines at a defect", "defect": "a dangling bond on Si, backed by two Si and one O", "place": "0.5 Å into the Si from interface 4, the lower (001) face of Si under SiO₂", "stack": "HfO₂/SiO₂ on Si(001)", "series": ["XPS lines: the dangling bonds of one stack, in a stack of HfO₂/SiO₂ on Si(001)", "XPS lines: the dangling bond left at site 114 in a stack of HfO₂/SiO₂ on Si(001), and in stacks of the same bonding, by the channel's share of Ge", "XPS lines: the dangling bond left at site 114 in a stack of HfO₂/SiO₂ on Si(001), and in stacks of the same bonding, by the high-κ layer's share of Zr"], "model": "The clean cell has 289 atoms and is 10.9 × 10.9 Å in the plane. It repeats 16 Å of Si, 6 Å of amorphous SiO₂, 10 Å of amorphous HfO₂ and 6 Å of amorphous SiO₂, with no vacuum. The cell is a periodic stack of 16 Å of Si(001), at its own r²SCAN lattice in the plane, and 10 Å of amorphous HfO₂, of about 9.5 g/cm³, with 6 Å of amorphous SiO₂ between them on each side. The channel's two faces have 24 Si–O and 4 Si–H bonds, and 2 Si–Si between their own atoms. The film has just enough oxygen to close every shell. The learned potentials NEP89 and PET-MAD melted the film and cooled it over about 160 ps, with restraints that kept the faces' chosen bonds, the layers and a small dipole, and kept it from crystallising. It was chosen from several such quenches for a clean gap and a weak field in the channel, in r²SCAN. r²SCAN made and undid 24 defects in it, to let it settle, and relaxed its atoms and its period. A real interface has many local structures, and this is only one model.", "method": "XPS binding energies by ΔSCF in VASP 6.6.1, with plane waves to 420 eV and PAW potentials, in the screened hybrid HSE06, the meta-GGA r²SCAN and the GGA PBEsol, each self-consistent. A binding energy is the total energy with one core electron taken from one atom, less the ground state's, with the atoms held. The valence electrons relax about the hole. The hole is spherical and has no spin, and the other core electrons are frozen, so there are no multiplets, spin–orbit splittings, satellites or widths. The structures were relaxed beforehand in our DFT code's HSE06. The runs have the one k-point (¼, ¼, ¼). The electron leaves the cell, and the hole's periodic images are removed by this study's own solution of Komsa and Pasquarello's model, with the layers' calculated optical permittivities. That leaves a lone hole at its nearest interface, with the thick layer on each side going on for ever, and with any layer of under 8.5 Å between them as it is. No layer has free carriers. The defect has the lowest form that a search found near its site, from starts that were built by rule or proposed by learned potentials. It's named as it was built, and its bonds show what it became. Only a few of the added and near atoms have a hole. Most near ones were picked for a bond to an added atom or for the largest change of their potential in our DFT code, so they aren't typical. Each charge has the spin that a search for lower electronic states found in our DFT code, and keeps it with the hole. Of the charges that stayed at the defect, those given are up to three that HSE06 has lowest as the Fermi level crosses the gap of Si, with the one at its top, and the neutral one of a bare O vacancy. None under −4 was tried, and those over +4 only for some impurities and added protons. The defect's own images are removed by that model too, with static permittivities, and its cell is lined up with the clean stack at the far atoms. The PAW files are H, Hf_sv_GW, O and Si_GW. VASP's warning from BRMIX comes once, as a charged cell's run starts from neutral atoms' densities, and is harmless there. Where mixing didn't settle, a run went on by direct minimisation, and any error from FEXCP is that first try's.", "known_errors": "Against measurements, this study's HSE06 values (r²SCAN's at metals) were off on average by 0.32 eV (28.4%) in 55 shifts of atoms at interfaces or defects (with the right sign in 50 of the 51 of 0.3 eV or more), 0.33 eV (12.1%) in 16 shifts between layers (with the right sign in 16 of the 16 of 0.3 eV or more) and 0.42 eV (42% of a typical shift of 1 eV) in 38 lines counted from another element's or from a metal's Fermi level. Our marks are 25% with nine right signs in ten for each of the first two groups, and 0.5 eV for the third. By those, the first misses. Without GeO₂'s values, whose miss led us to change Ge's PAW file, the first group was 0.29 eV (26.6%) off, and the first misses. 49 more measured values have no calculated one. A measured peak's assignment to a bonding is itself often inferred, and some were measured on another shell, as Ga's and Ge's 3d. Of the shifts in the first two groups, Si's 36 were 0.20 eV (10.8%) off; O's 12 were 0.50 eV (32.1%) off. As a test of the frozen core, HSE06's shifts between gas molecules were set against all-electron ΔSCF in PySCF: Si 2p was, on average over 5 shifts, 0.26 eV (12%) too large; O 1s was, on average over 15 shifts, 0.02 eV (1%) off. In r²SCAN, a cell of twice the area moved six shifts in three clean stacks by up to 0.04 eV (4% of a shift of 1 eV), and a 4 × 4 mesh of k-points by up to 0.01. A shift between two layers includes this model's interface dipole. Its error can only be judged from the band offsets, which have the functional's own error too. In our DFT code's HSE06 its barrier for holes from Si into amorphous SiO₂, as a mean over its interfaces, is 0.61 eV (14%) under the median of 4 laboratories' measurements. In our DFT code's HSE06 its barrier for holes from amorphous HfO₂ into amorphous SiO₂, as a mean over its interfaces, is 0.54 eV (53%) under the median of 2 laboratories' measurements. Over this study's defects the size checks average 0.02, 0.03 and 0.07 eV at charges 0, ±1 and ±2 (about 9, 3 and 6% of the initial-state changes), though far-reaching forms have none. At ±3 and ±4, where few have one, the correction for the defect's images averages 0.4 eV (25%). No higher charge has one, so those are the least sure. ", "notes": ["An unpaired electron splits the lines of the atoms that it lies on, and the values are of the mean.", "A hole and its periodic images can pull an empty level under the filled ones, and the lowest state then has electrons in that level, which sudden photoemission need not put there. Where that happened or was likely, or the run didn't settle, the value is instead that of the state which direct minimisation reaches from the ground state's orbitals, with no empty bands, of which VASP warns. That is so in PBEsol for O212 in the clean stack and O142 in the clean stack, and in r²SCAN and PBEsol for O247 in the clean stack.", "No value is given where it wasn't run, as r²SCAN's hole had drawn electrons into an empty level. That is so in HSE06 for Si4 in charge +1 and Si4 in charge 0.", "No value is given where the hole pulls an empty level under the filled ones, and draws electrons into it, which sudden photoemission need not do. That is so in r²SCAN and PBEsol for Si4 in charge +1, O110 in charge +1 and Si4 in charge 0, and in PBEsol for O110 in charge 0."], "conventions": "A shift is positive where the binding energy is higher, and counts from a layer's mean line in the clean stack: Si 2p from that of the Si and O 1s from that of the amorphous SiO₂ between interfaces 1 and 2. A mean line is that of the layer's regular inner atoms, with their mean initial state and the mean screening of up to three of them. A shift's initial-state part is that of the core's Kohn–Sham level in the ground state, and its final-state part is the rest, which comes from how the hole is screened. Each binding energy is calculated as a difference from the same line in a gas, and put on an absolute scale by the measured Si 2p at 107.3 eV in SiH₄ (as given in Ozaki, arXiv:1607.05544, 2016) and O 1s at 539.9 eV in H₂O (as given in Huang, J. Chem. Theory Comput., 20, 7990, 2024). A shift uses no measured value. The valence edge of Si is its bulk's, at the layer's middle in the clean stack, in each functional's own bands, and a crystal's includes spin–orbit coupling. Its distance from this cell's last filled level is our DFT code's, with r²SCAN's for PBEsol. A measurement from the Fermi level is higher by that level's height over the edge. An IAO charge is an atom's charge in our DFT code's intrinsic atomic orbitals, in HSE06, without the hole. Atoms keep their numbers in the clean stack. A depth counts from the plane that divides two layers, which an interface's own atoms can lie on either side of. Interface 1 is the upper (001) face of Si under SiO₂. Interface 2 is the first interface of SiO₂ with HfO₂. Interface 3 is the second interface of SiO₂ with HfO₂. Interface 4 is the lower (001) face of Si under SiO₂. Added atoms follow the last. A change is an atom's binding energy with the defect, less its own in the clean stack. Places in Å count from the defect's centre, with z across the layers. A size check is what a cell of twice the area, relaxed again, would add to a line's initial-state part, going by the potential at that atom in our DFT code's HSE06. The values don't include it.", "mean_lines_of_the_clean_stack": [{"line": "Si 2p", "layer": "Si", "inner_atoms": 64, "of_which_a_hole_counts_in_the_mean": 1, "shift_eV": "the zero", "Si 2p binding energy from the valence edge of Si, eV": {"HSE06": 99.13, "r²SCAN": 99.28, "PBEsol": 99.59}, "standard_deviation_of_their_initial_state_shifts_in_PBEsol_eV": 0.07, "slope_of_the_layer's_initial_state_shifts_along_z_in_PBEsol_eV_per_nm": 0.03, "part of the line that is screening by the other layers, in the continuum model, eV": 0.02}, {"line": "Si 2p", "layer": "amorphous SiO₂ between interfaces 1 and 2", "inner_atoms": 9, "of_which_a_hole_counts_in_the_mean": 3, "shift_eV": {"HSE06": 3.74, "r²SCAN": 3.83, "PBEsol": 3.45}, "Si 2p binding energy from the valence edge of Si, eV": {"HSE06": 102.87, "r²SCAN": 103.11, "PBEsol": 103.04}, "standard_deviation_of_their_initial_state_shifts_in_PBEsol_eV": 0.21, "slope_of_the_layer's_initial_state_shifts_along_z_in_PBEsol_eV_per_nm": -0.34, "part of the line that is screening by the other layers, in the continuum model, eV": -0.54}, {"line": "O 1s", "layer": "amorphous SiO₂ between interfaces 1 and 2", "inner_atoms": 14, "of_which_a_hole_counts_in_the_mean": 3, "shift_eV": "the zero", "O 1s binding energy from the valence edge of Si, eV": {"HSE06": 531.96, "r²SCAN": 532.28, "PBEsol": 532.44}, "standard_deviation_of_their_initial_state_shifts_in_PBEsol_eV": 0.16, "slope_of_the_layer's_initial_state_shifts_along_z_in_PBEsol_eV_per_nm": -0.34, "part of the line that is screening by the other layers, in the continuum model, eV": -0.54}, {"line": "O 1s", "layer": "amorphous HfO₂", "inner_atoms": 27, "of_which_a_hole_counts_in_the_mean": 3, "shift_eV": {"HSE06": -1.33, "r²SCAN": -1.4, "PBEsol": -1.32}, "O 1s binding energy from the valence edge of Si, eV": {"HSE06": 530.63, "r²SCAN": 530.88, "PBEsol": 531.12}, "standard_deviation_of_their_initial_state_shifts_in_PBEsol_eV": 0.23, "slope_of_the_layer's_initial_state_shifts_along_z_in_PBEsol_eV_per_nm": 0.02, "part of the line that is screening by the other layers, in the continuum model, eV": 0.01}, {"line": "Si 2p", "layer": "amorphous SiO₂ between interfaces 3 and 4", "inner_atoms": 8, "of_which_a_hole_counts_in_the_mean": 3, "shift_eV": {"HSE06": 3.92, "r²SCAN": 4.01, "PBEsol": 3.61}, "Si 2p binding energy from the valence edge of Si, eV": {"HSE06": 103.06, "r²SCAN": 103.29, "PBEsol": 103.2}, "standard_deviation_of_their_initial_state_shifts_in_PBEsol_eV": 0.54, "slope_of_the_layer's_initial_state_shifts_along_z_in_PBEsol_eV_per_nm": -0.11, "part of the line that is screening by the other layers, in the continuum model, eV": -0.56}, {"line": "O 1s", "layer": "amorphous SiO₂ between interfaces 3 and 4", "inner_atoms": 16, "of_which_a_hole_counts_in_the_mean": 3, "shift_eV": {"HSE06": 0.06, "r²SCAN": 0.05, "PBEsol": 0.03}, "O 1s binding energy from the valence edge of Si, eV": {"HSE06": 532.02, "r²SCAN": 532.33, "PBEsol": 532.47}, "standard_deviation_of_their_initial_state_shifts_in_PBEsol_eV": 0.33, "slope_of_the_layer's_initial_state_shifts_along_z_in_PBEsol_eV_per_nm": -0.11, "part of the line that is screening by the other layers, in the continuum model, eV": -0.53}], "the_same_atoms_in_the_clean_stack": [{"atom": "Si4", "place": "0.5 Å into the Si from interface 4", "bonds_angstrom": {"H114": 1.487, "O110": 1.635, "Si10": 2.337, "Si15": 2.347}, "iao_charge": 0.7, "Si 2p shift, eV": {"HSE06": 1.06, "r²SCAN": 1.11, "PBEsol": 0.95}, "parts_of_PBEsol's_shift_eV": {"initial_state": 0.34, "final_state": 0.61}}, {"atom": "O110", "place": "at interface 4", "bonds_angstrom": {"Si3": 1.631, "Si4": 1.635}, "bond_angles_degrees": [148], "iao_charge": -0.9, "O 1s shift, eV": {"HSE06": -1.19, "r²SCAN": -1.18, "PBEsol": -1.14}, "parts_of_PBEsol's_shift_eV": {"initial_state": -0.16, "final_state": -0.98}}], "with_the_defect": [{"charge": "+1", "net_spin_moment_mu_B": 0, "Fermi levels at which our DFT code's HSE06 has it lowest of the charges that stayed at the defect, in eV over the valence edge of Si where that layer comes nearest, in a gap of 1.13 eV": [0.0, 0.24], "place": "1.0 Å into the Si from interface 4", "atoms_with_a_hole": [{"atom": "Si4", "which": "0.0 Å from the defect's centre", "place": "1.0 Å into the Si from interface 4", "bonds_angstrom": {"O110": 1.595, "Si10": 2.275, "Si15": 2.298}, "bond_angles_degrees": [110, 112, 131], "iao_charge": 0.85, "size_check_eV": -0.02}, {"atom": "O110", "which": "1.6 Å from the defect's centre", "place": "0.1 Å into the Si from interface 4", "bonds_angstrom": {"Si4": 1.595, "Si3": 1.671}, "bond_angles_degrees": [138], "iao_charge": -0.86, "O 1s shift, eV": {"HSE06": -0.47}, "change_eV": {"HSE06": 0.72}, "size_check_eV": -0.02}], "near_atoms_angstrom": {"Si4": [0.0, 0.0, 0.0], "O110": [-0.92, -1.0, -0.84], "Si10": [-1.18, 1.79, 0.77], "Si15": [1.78, -1.13, 0.92], "Si3": [-1.97, -2.26, -0.53], "Si19": [-2.42, 0.22, 2.1], "Si20": [0.38, -2.51, 2.25], "Si18": [0.36, 3.03, 2.1], "Si28": [-1.02, -1.09, 3.5], "Si23": [3.13, 0.33, 2.17], "Si11": [-3.72, -1.13, 0.62], "Si12": [-0.92, -3.83, 0.8], "Si7": [3.28, -2.32, -0.45], "O113": [-2.1, -2.97, -1.98], "Si1": [-2.39, 3.41, -0.52], "Si29": [1.7, 1.65, 3.49], "O117": [2.83, -2.89, -1.89]}, "PBEsol's initial-state changes of the near atoms' lines, with no hole, eV": {"Si4 2p": 1.33, "O110 1s": 0.94, "Si10 2p": 0.65, "Si15 2p": 0.6, "Si3 2p": 0.43, "Si19 2p": 0.49, "Si20 2p": 0.4, "Si18 2p": 0.3, "Si28 2p": 0.31, "Si23 2p": 0.28, "Si11 2p": 0.3, "Si12 2p": 0.26, "Si7 2p": 0.35, "O113 1s": 0.26, "Si1 2p": 0.34, "Si29 2p": 0.26, "O117 1s": 0.25}}, {"charge": "0", "net_spin_moment_mu_B": 1, "hirshfeld_spins_in_dft's_HSE06": {"Si4": 0.59}, "Fermi levels at which our DFT code's HSE06 has it lowest of the charges that stayed at the defect, in eV over the valence edge of Si where that layer comes nearest, in a gap of 1.13 eV": [0.24, 1.09], "place": "0.5 Å into the Si from interface 4", "atoms_with_a_hole": [{"atom": "Si4", "which": "0.0 Å from the defect's centre", "place": "0.5 Å into the Si from interface 4", "bonds_angstrom": {"O110": 1.639, "Si10": 2.335, "Si15": 2.344}, "bond_angles_degrees": [103, 104, 115], "iao_charge": 0.53, "size_check_eV": 0.0}, {"atom": "O110", "which": "1.6 Å from the defect's centre", "place": "at interface 4", "bonds_angstrom": {"Si3": 1.635, "Si4": 1.639}, "bond_angles_degrees": [149], "iao_charge": -0.89, "O 1s shift, eV": {"HSE06": -1.27, "r²SCAN": -1.26}, "change_eV": {"HSE06": -0.08, "r²SCAN": -0.09}, "size_check_eV": 0.0}], "near_atoms_angstrom": {"Si4": [0.0, 0.0, 0.0], "O110": [-1.09, -1.13, -0.47], "Si10": [-1.3, 1.55, 1.17], "Si15": [1.53, -1.21, 1.3], "Si3": [-2.11, -2.35, -0.08], "Si19": [-2.59, 0.13, 2.55], "Si20": [0.23, -2.61, 2.67], "Si18": [0.16, 2.86, 2.52], "Si23": [2.92, 0.17, 2.59], "Si7": [3.09, -2.43, 0.04], "Si1": [-2.52, 3.22, -0.03], "O113": [-2.3, -3.12, -1.5], "O115": [2.96, 2.65, -1.33], "Si11": [-3.87, -1.26, 1.09], "O155": [-1.77, -1.39, -3.58], "Si28": [-1.2, -1.22, 3.92], "Si12": [-1.08, -3.94, 1.26]}, "PBEsol's initial-state changes of the near atoms' lines, with no hole, eV": {"Si4 2p": 0.11, "O110 1s": 0.1, "Si10 2p": 0.07, "Si15 2p": 0.05, "Si3 2p": 0.03, "Si19 2p": 0.02, "Si20 2p": 0.0, "Si18 2p": 0.01, "Si23 2p": 0.0, "Si7 2p": 0.0, "Si1 2p": 0.0, "O113 1s": 0.02, "O115 1s": -0.02, "Si11 2p": 0.01, "O155 1s": 0.0, "Si28 2p": 0.0, "Si12 2p": 0.01}}, {"charge": "−1", "net_spin_moment_mu_B": 0, "Fermi levels at which our DFT code's HSE06 has it lowest of the charges that stayed at the defect, in eV over the valence edge of Si where that layer comes nearest, in a gap of 1.13 eV": [1.1, 1.13], "place": "0.1 Å into the Si from interface 4", "atoms_with_a_hole": [{"atom": "Si4", "which": "0.0 Å from the defect's centre", "place": "0.1 Å into the Si from interface 4", "bonds_angstrom": {"O110": 1.697, "Si10": 2.417, "Si15": 2.43}, "bond_angles_degrees": [94, 95, 99], "iao_charge": 0.2, "Si 2p shift, eV": {"HSE06": -0.57, "r²SCAN": -0.5, "PBEsol": -0.42}, "parts_of_PBEsol's_shift_eV": {"initial_state": -0.71, "final_state": 0.29}, "change_eV": {"HSE06": -1.63, "r²SCAN": -1.61, "PBEsol": -1.37}, "parts_of_PBEsol's_change_eV": {"initial_state": -1.04, "final_state": -0.33}, "size_check_eV": 0.0}, {"atom": "O110", "which": "1.7 Å from the defect's centre", "place": "at interface 4", "bonds_angstrom": {"Si3": 1.608, "Si4": 1.697}, "bond_angles_degrees": [160], "iao_charge": -0.9, "O 1s shift, eV": {"HSE06": -2.28, "r²SCAN": -2.21, "PBEsol": -2.05}, "parts_of_PBEsol's_shift_eV": {"initial_state": -0.84, "final_state": -1.21}, "change_eV": {"HSE06": -1.09, "r²SCAN": -1.04, "PBEsol": -0.91}, "parts_of_PBEsol's_change_eV": {"initial_state": -0.68, "final_state": -0.23}, "size_check_eV": 0.0}], "near_atoms_angstrom": {"Si4": [0.0, 0.0, 0.0], "O110": [-1.19, -1.2, -0.1], "Si10": [-1.28, 1.39, 1.51], "Si15": [1.36, -1.19, 1.62], "Si3": [-2.17, -2.4, 0.35], "Si7": [2.98, -2.47, 0.5], "O155": [-1.86, -1.49, -3.14], "Si19": [-2.63, 0.08, 2.94], "O115": [2.91, 2.59, -0.9], "Si18": [0.06, 2.76, 2.92], "Si1": [-2.56, 3.1, 0.42], "Si20": [0.19, -2.64, 3.06], "Si23": [2.82, 0.07, 2.99], "O113": [-2.42, -3.23, -1.05], "O117": [2.6, -3.11, -0.97], "O152": [0.95, 3.35, -2.46], "O109": [-1.34, 4.15, 0.13]}, "PBEsol's initial-state changes of the near atoms' lines, with no hole, eV": {"Si4 2p": -1.04, "O110 1s": -0.68, "Si10 2p": -0.49, "Si15 2p": -0.48, "Si3 2p": -0.38, "Si7 2p": -0.3, "O155 1s": 0.0, "Si19 2p": -0.33, "O115 1s": -0.18, "Si18 2p": -0.29, "Si1 2p": -0.31, "Si20 2p": -0.32, "Si23 2p": -0.28, "O113 1s": -0.17, "O117 1s": -0.23, "O152 1s": -0.16, "O109 1s": -0.25}}], "agreement_of_the_functionals_on_the_changes": {"margin": 0.1, "all methods": {"on_each_atom's_sign": {"agree": 2, "disagree": 0, "too_close_to_tell": 1}, "on_each_pair's_order": {"agree": 3, "disagree": 0}}, "r²SCAN against HSE06": {"on_each_atom's_sign": {"agree": 2, "disagree": 0, "too_close_to_tell": 1}, "on_each_pair's_order": {"agree": 3, "disagree": 0}, "mean_difference": 0.02, "mean_absolute_difference_as_percent_of_the_mean_size": 2.9, "mean_absolute_difference_in_changes_between_atoms_as_percent_of_their_mean_size": 3.9}, "PBEsol against HSE06": {"on_each_atom's_sign": {"agree": 2, "disagree": 0}, "on_each_pair's_order": {"agree": 1, "disagree": 0}, "mean_difference": 0.22, "mean_absolute_difference_as_percent_of_the_mean_size": 16.2, "mean_absolute_difference_in_changes_between_atoms_as_percent_of_their_mean_size": 14.8}}, "median minutes for one hole on 32 CPUs, with each functional starting from the last one's orbitals": {"PBEsol": 9.3, "r²SCAN": 10.7, "HSE06": 67.7}, "run_times": ["single points of the ground state in VASP, in PBEsol, then r²SCAN, then HSE06, 4 runs (288 to 289 atoms): 4,822 to 9,660 s each on 32 vCPUs (AMD EPYC, Intel Xeon).", "single points with a core hole in VASP, in PBEsol, then r²SCAN, then HSE06, 22 runs (288 to 289 atoms): 4,092 to 15,198 s each on 32 vCPUs (AMD EPYC, Intel Xeon).", "single points with a core hole and no empty bands in VASP, from PBEsol's ground state, in PBEsol, 2 runs (289 atoms): 445 to 463 s each on 32 vCPUs (AMD EPYC).", "single points with a core hole and no empty bands in VASP, from PBEsol's ground state, in PBEsol, then r²SCAN, 3 runs (288 to 289 atoms): 1,082 to 3,238 s each on 32 vCPUs (AMD EPYC).", "single points with a core hole in VASP, in PBEsol, then r²SCAN, 2 runs (288 atoms): 1,567 to 3,680 s each on 32 vCPUs (AMD EPYC)."]}